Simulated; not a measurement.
{"formula": "FeCoIr6", "space_group": "P4/mmm", "property": "altermagnetism and spin splitting", "method": {"name": "r²SCAN", "program": "dft", "known_error": "Its classing of a given order agreed with a second analysis for all 137 antiferromagnets in our tests, so it is as sure as the calculated order and structure."}, "notes": ["The values leave out spin–orbit coupling.", "The remaining notes are on the crystal's structure and ground state.", "r²SCAN puts the magnetic metals Cr, Fe and Co too low in energy beside many of their compounds, so one that has been made can seem unstable, most of all where that element is among its competing phases.", "r²SCAN can give a metal moments that are too large, or that the real one lacks, and can choose the wrong order."], "structure": {"cell": {"a": 3.805, "c": 7.556}, "sites": [["Fe", "1a", 0, 0, 0], ["Co", "1b", 0, 0, 0.5], ["Ir", "1c", 0.5, 0.5, 0], ["Ir", "1d", 0.5, 0.5, 0.5], ["Ir", "4i", 0, 0.5, 0.2512]], "relaxed_in": "r²SCAN", "starting_structure": "a calculated one from the Alexandria database"}, "values": {"is_altermagnet": false, "largest_spin_moment_within_a_sphere_μB": 3.24}, "ground_state": {"method": "r²SCAN", "program": "dft", "energy_above_hull_meV_per_atom": 43, "magnetic_order": "antiferromagnetic"}, "notes_on_the_results": {"notes": ["In the calculated order, spins are parallel out to 3.78 Å, and opposed in all of the Co–Co pairs at 3.80 Å and in all of the Fe–Fe pairs at 3.80 Å. The real crystal's pattern can be another.", "It isn't an altermagnet, since a translation takes one spin's atoms to the other's, which makes the two spins' bands the same at every k-point. None of the orders that were searched is one."]}}